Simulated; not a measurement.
{"formula": "V2AlC", "space_group": "P6_3/mmc", "property": "dilute substitutional solute", "of": {"solute": "F", "on_the_site_of": "C"}, "method": {"name": "r²SCAN supercell, relaxed in a fixed cell and corrected for its strain", "program": "dft", "known_error": "In pure non-magnetic metals, plain r²SCAN missed 22 measured heats of solution by 0.13 eV on average and up to 0.5, 32 changes of volume by 0.6 Å³ and up to 3.8, with transition metals' the worst, and 18 bindings with a vacancy by 0.07 eV and up to 0.2, and all three heats at saturation were 0.3 to 0.7 eV too high; no compound was checked."}, "notes": ["One atom of F took the place of one of C in a supercell of 96 atoms that repeats every 10.0 Å, and the atoms were relaxed in the fixed cell.", "No site between the atoms was calculated. Each relaxation kept its starting symmetry, so a lower form with less would have been missed. Zero-point motion and the entropy of vibrations are left out."], "values": {"replaces": "C", "heat_of_solution_from_its_element_eV": -0.92, "chemical_potential_of_the_replaced_atom_for_that_heat_from_its_element_eV": -1.49, "heat_of_solution_at_saturation_eV": 4.11, "change_of_volume_Å3_per_solute_atom": 1.2}, "structure": {"cell": {"a": 2.885, "c": 13.116}, "sites": [["V", "4f", "1/3", "2/3", 0.5856], ["Al", "2c", "1/3", "2/3", 0.25], ["C", "2a", 0, 0, 0]], "relaxed_in": "r²SCAN", "starting_structure": "a calculated one from the Materials Project"}, "ground_state": {"method": "r²SCAN", "program": "dft", "energy_above_hull_meV_per_atom": 0, "magnetic_order": "none"}, "notes_on_the_results": {"notes": ["Its heat of solution on C is −0.92 eV, counted from F₂ molecules, so dissolving it gives off heat. That is for the growth of the host that favours the solute most, with a chemical potential, counted from the element at 0 K, of −1.49 eV for C, in equilibrium with solid V₃Al from our own calculations and solid VAl from the Materials Project. At saturation the heat on C is 4.11 eV, with chemical potentials, counted from the elements at 0 K, of −4.94 eV for F and −1.40 eV for C, in equilibrium with solid AlF₃ from the Materials Project and solid V₃Al from our own calculations. That heat depends on how stable solid V₃Al really is, for which only a predicted structure was used. The higher that is, the less dissolves there. The other elements' sites weren't calculated, and may be cheaper.", "Relaxing moves the nearest atoms: 6 V by 0.13 Å outwards on average. By the cell's stress and the host's bulk modulus, each atom of F would swell the crystal by 1.2 Å³, or 10% of a mean atom's volume. No moment was put on the solute."]}, "run_times": {"this_property": ["Choice of a supercell: 2 s on 16 vCPUs (Intel Xeon).", "r²SCAN single point, 3 runs (8 atoms, 2,160 k-points): 7 to 13 s each on 4 vCPUs, summing to 32 s.", "r²SCAN single point, 2 runs (96 atoms): 74 s (180 k-points) and 88 s (18 k-points, spin-polarised) on 16 vCPUs (AMD EPYC).", "r²SCAN relaxation in a fixed cell, 2 runs (96 atoms, 18 k-points): 40 s (4 steps) and 50 s (6 steps) on 16 vCPUs (AMD EPYC).", "Together these used 70 vCPU-minutes.", "Its runs, timed or not, include those on the perfect crystal, but not any shared ones behind its elements' energies and its competing phases."]}}